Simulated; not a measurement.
{"formula": "VMnAl2", "space_group": "F-43m", "property": "orbital make-up of the electronic states", "method": {"name": "r²SCAN, with Löwdin's projections of the states", "program": "our DFT code", "known_error": "In our tests on 61 crystals, our DFT code and VASP agreed within 0.05 eV on a centre and 1 point on a share nine times in ten, but another choice of orbitals often changes a share by 10 to 60% of itself, and typically moves a centre by 0.1 eV, or by 0.3 for an early metal's d and 0.7 for a metal's p."}, "notes": ["Our DFT code projects the states on free atoms' orbitals, made orthogonal by Löwdin's method, and our own script averages over energy, so counts and shares are approximate.", "A shell's centre is the mean energy of the middle 80% of its filled states, over all its element's atoms, and its marks are the means around their 10% and 90% points. Its count includes its share of the bonds, so a formally empty shell has one too.", "Energies are from the Fermi level, and states are counted down to −12 eV, or −17 for V 3d and Al 3p. A shell may have gaps between its marks, so its centre is a mean and needn't be a level. Weight in a distant band can pull a mark far out, and the centre too.", "Densities of states are of both spins, and are converged to about 5%, except beside narrow peaks and in dips. Those at the Fermi level are averaged over about 0.1 eV, so beside a steep edge they take in its tail.", "The rest of the states lies in shells that aren't named, such as most elements' outer s, or in no orbital, as between the atoms. Most metals' empty p shells aren't projected on, so their neighbours' counts and shares take in part of that weight.", "The remaining notes are on the crystal's structure and ground state.", "r²SCAN can give a metal moments that are too large, or that the real one lacks, and can choose the wrong order."], "values": {"filled_shells": {"V 3d": {"electrons_per_atom": 4.0, "centre_eV": -1.57, "lower_mark_eV": -4.0, "upper_mark_eV": -0.4}, "Mn 3d": {"electrons_per_atom": 5.8, "centre_eV": -2.23, "lower_mark_eV": -3.8, "upper_mark_eV": -0.7}, "Al 3p": {"electrons_per_atom": 2.5, "centre_eV": -3.76, "lower_mark_eV": -7.3, "upper_mark_eV": -0.9}}, "states_at_the_fermi_level_per_eV_per_atom": 0.48, "mean_states_per_eV_per_atom_in_ranges_from_the_fermi_level": {"−1.5 to 0 eV": 0.88, "−0.3 to 0 eV": 0.7, "0 to 0.3 eV": 0.2, "0 to 1.5 eV": 0.33}, "shares_at_the_fermi_level_percent": {"V 3d": 36, "Mn 3d": 30, "Al 3p": 22, "the rest": 12}, "states_at_the_fermi_level_per_eV_per_atom_of_its_element": {"V 3d": 0.69, "Mn 3d": 0.58, "Al 3p": 0.21}}, "structure": {"cell": {"a": 6.058}, "sites": [["V", "4a", 0, 0, 0], ["Mn", "4c", 0.25, 0.25, 0.25], ["Al", "4b", 0.5, 0.5, 0.5], ["Al", "4d", 0.75, 0.75, 0.75]], "relaxed_in": "r²SCAN", "starting_structure": "a calculated one from the Open Quantum Materials Database"}, "ground_state": {"method": "r²SCAN", "program": "our DFT code", "energy_above_hull_meV_per_atom": 59, "magnetic_order": "ferrimagnetic"}, "notes_on_the_results": {"notes": ["Within 1.5 eV of the Fermi level the density of states, per eV and atom and averaged over about 0.1 eV, is highest (1.23) at −1.00 eV. It stays above half of that from −1.93 to −0.03 eV, which reaches beyond those 1.5 eV. Within 1.5 eV of the Fermi level it is lowest (0.12) at +0.30 eV."]}, "run_times": {"this_property": ["Our DFT code, r²SCAN single point with density of states (4 atoms, 10×10×10 k-mesh, 19×19×19 k-mesh for the density of states, spin-polarised): 37 s on 4 vCPUs (AMD EPYC)."]}}